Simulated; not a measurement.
{"property": "adsorption energy", "adsorbate": "XeF2", "adsorbate_name": "xenon difluoride", "adsorbate_formula": "F2Xe", "surface": "θ-TaN(0001), with a full layer of NH in the places of the next N", "series": ["Adsorption of fluorinating gases on θ-TaN(0001), with a full layer of NH in the places of the next N, changing the gas", "Adsorption of XeF2 on NHx-ended nitrides, changing the nitride"], "definition": "The energy of the slab with one adsorbate, less those of the relaxed clean slab and the free adsorbate, so that a negative one means binding. It has no zero-point, thermal or spin–orbit term.", "method": "Plane-wave PAW DFT, with a dipole correction and Gaussian smearing of 0.2 eV, extrapolated to none. r²SCAN+rVV10 relaxed the slabs at a cutoff of 570 eV with a shifted 2×2 mesh, and their energies are single points with a shifted 3×3 mesh. rev-vdW-DF2 and vdW-DF2 each relaxed the lowest structure and its references again, with no search of its own (so a looser form may be lower in it) and with the slab scaled to its own lattice, at 510 eV (570 for vdW-DF2). The free adsorbate is in a box, at Γ with 0.01 eV of smearing. The DFT code's cutoffs are the middle of a smooth edge, and its single points have its search for lower electronic states. The slab's runs have no spin.", "slab": "The slab was cut from the bulk crystal, with 7 atomic layers, and Ta outermost on both sides. The lowest 3 are held at the bulk's places. Its cell has 48 Ta, 48 N and 12 H, and one adsorbate on one side, which is 1.12 per nm².", "search": "The learned potential PET-MAD with D3 and another learned potential proposed poses from 208 starts and 24 further moves. DFT took a few steps in 15 trials, and went on to relax 9. The search was for the whole molecule, and didn't look for its reactions, whose products may lie much lower. Starts were put in contact, so a barrier may lie between the gas and a structure here.", "known_errors": "This sort of face wasn't checked against measurements. On others r²SCAN+rVV10 mostly bound small adsorbates too strongly, with mean errors of 23% for atoms, radicals and CO on bare metals, 31% for other molecules there and 41% on bare conducting compounds. Against the RPA on its own structures, on Cu, Ru, Mo and TiN, r²SCAN+rVV10 bound molecules more strongly by 0.42 eV on average (44%, in 38 cases), and atoms and radicals by 0.45 eV (12%, in 17). rev-vdW-DF2 did so by 21% and 13%. In 70 random cases, two searches that were at least as thorough as this one differed by over 0.05 eV in five (by up to 1.2 eV, or about 50%), and in a sixth only one of them found a minimum with the molecule whole. So a lower structure is missed in a few per cent or more. In 25 cases, 1.3 to 2 times the area moved the energy by 0.02 eV on average (1%), and 0.19 at most. On ten metallic faces two more held layers moved CO's and O's energies by 0.06 eV on average (2%), and by 0.13 at most.", "notes": ["θ-TaN has the structure of WC, and isn't the usual hexagonal phase, ε. Barrier films are mostly cubic or amorphous. The full, ordered layer is an idealised ending."], "outcome": "No start stayed whole when DFT relaxed it, even one that began with no bond to the surface, so there is no value for the whole adsorbate. The rest is for the lowest product of those starts or of the same at other sites, which needn't be the lowest that there is.", "energy_of_that_product_eV": {"r²SCAN+rVV10": -3.73, "rev-vdW-DF2": -3.47, "vdW-DF2": -3.58}, "agreement": "The 3 functionals agree on the sign. They span 0.26 eV, or 7% of r²SCAN+rVV10's value.", "in_r²SCAN+rVV10": {"geometry": {"about": "A bond here is a distance within 0.4 Å of the sum of two covalent radii, or 0.3 Å with H.", "binding": "It is split into Xe (with no bond to the surface) and 2 × HF (with H from the slab, with no bond to the surface). Within the adsorbate 2 Xe–F bonds opened. Within the slab 2 N–H bonds opened.", "bonds_to_the_surface": {"adsorbate F (which had bonds to 1 Xe) to surface H (which had bonds to 1 N)": {"ang": [0.97, 0.98], "bond_index_ICOBI": [0.58, 0.58]}}, "hydrogen_bonds_ang": [{"adsorbate F–H···N": 1.59}, {"adsorbate F–H···N": 1.59}], "height_of_its_lowest_F_over_the_outermost_N_ang": 2.27, "largest_move_in_the_slab_but_for_H_ang": {"N": 0.11}, "shortest_distance_to_its_periodic_images_ang": 4.93}, "rVV10's_term_within_the_whole_eV": -0.2, "bader_charges_e": {"net_on_the_adsorbate's_atoms": -1.53, "at_its_closest_bonds_before_and_after": {"adsorbate F (which had bonds to 1 Xe)": [-0.6, -0.78], "surface H (which had bonds to 1 N)": [0.35, 0.7]}}, "dipole_of_the_free_adsorbate_debye": 0.0, "work_function_clean_and_covered_eV": [2.97, 4.81], "structure": {"about": "In Å, from the slab's nearest atom, with z along the outward normal.", "cell_ang": [[10.15, 0.0, 0.0], [-5.075, 8.79, 0.0], [0.0, 0.0, 32.0]], "adsorbate": ["Xe -1.05 3.80 2.15", "F 1.14 6.56 0.87", "F 0.24 0.40 0.86"], "nearest_atoms_of_the_slab": ["H 0.00 0.00 0.00", "H 1.58 6.65 0.00", "H -0.30 5.35 -0.39", "H 2.13 0.91 -0.39", "H -0.32 2.34 -0.39", "H -0.32 8.21 -0.38", "N 2.14 6.76 -1.48", "N -0.30 -0.51 -1.48", "N -0.37 5.31 -1.41", "N 2.20 0.94 -1.40", "N -0.34 2.41 -1.40", "H -2.87 3.87 -0.38", "H 2.12 3.86 -0.39", "N -0.37 8.26 -1.39", "H 2.22 -1.95 -0.39", "H -2.89 0.96 -0.39", "Ta 1.35 5.33 -2.61", "N 2.18 3.83 -1.40", "Ta 1.34 -0.54 -2.60", "Ta -1.21 0.91 -2.61", "N 2.22 -2.01 -1.40", "Ta 1.37 8.25 -2.61"]}}, "as_the_other_functionals_relaxed_it": {"rev-vdW-DF2": {"lattice_longer_by_percent": 0.3, "bond_from_its_F_to_H_ang": 0.99}, "vdW-DF2": {"lattice_longer_by_percent": 2.7, "bond_from_its_F_to_H_ang": 0.97}}, "orbital_levels_from_the_vacuum_eV": {"about": "An empty level within 1.2 eV of the vacuum is left out.", "r²SCAN+rVV10": {"free_adsorbate": {"highest_filled": -8.55, "lowest_empty": -3.85}}}, "runs_below": "They are those on the slab with its adsorbate, and any that ran out of memory. The references' had like inputs, and are left out with their warnings. The first steps were stopped after six on purpose, which the DFT code can call a failure.", "run_times": ["relaxations with a learned potential, and not DFT (111 atoms): 36 s on one shared H100.", "search for poses with the learned potential PET-MAD-S 1.6.0 and D3 (111 atoms): 870 s on 16 vCPUs (AMD EPYC).", "r²SCAN+rVV10 first steps from several poses in the DFT code, 4 runs (111 atoms): 910 to 2,231 s each on 8 vCPUs (AMD EPYC, Intel Xeon).", "r²SCAN+rVV10 relaxation, 10 runs (111 atoms): 154 to 6,162 s each on 8 vCPUs (AMD EPYC, Intel Xeon).", "run in the DFT code that needed more memory, 3 runs: 1,180 to 1,821 s each on 8 vCPUs (AMD EPYC, Intel Xeon).", "r²SCAN+rVV10 single point, 2 runs (111 atoms): 729 to 2,133 s each on 16 vCPUs (AMD EPYC, Intel Xeon).", "r²SCAN+rVV10 single point (111 atoms): 1,232 s on 8 vCPUs (Intel Xeon).", "rev-vdW-DF2 relaxation (111 atoms): 402 s on 8 vCPUs (AMD EPYC).", "rev-vdW-DF2 single point (111 atoms): 190 s on 8 vCPUs (AMD EPYC).", "vdW-DF2 relaxation (111 atoms): 649 s on 8 vCPUs (AMD EPYC).", "vdW-DF2 single point (111 atoms): 250 s on 8 vCPUs (Intel Xeon)."]}